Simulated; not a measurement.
{"formula": "Sr2Si5N8", "space_group": "Pmn2_1", "property": "relaxed structure and ground state", "method": {"name": "revPBE+D3", "program": "dft", "in_general": "The crystal is relaxed with density functional theory in a plane-wave PAW code, using revPBE+D3, with spin. That is revPBE, a GGA functional, with the D3(BJ) correction for dispersion forces. DFT starts from a learned potential's guess (PET-MAD or PET-OMat) where that lies near the starting structure, and from the starting structure too where the guess goes far. A few collinear magnetic orders are tried wherever a moment survives, and the relaxation keeps the starting symmetry unless such an order lowers it. All this is at 0 K, for perfectly ordered crystals, without zero-point energy, spin–orbit coupling or a Hubbard U."}, "structure": {"cell": {"a": 5.699, "b": 6.794, "c": 9.334}, "sites": [["Sr", "2a", 0, 0.1194, 0], ["Sr", "2a", 0, 0.1316, 0.3656], ["Si", "2a", 0, 0.5806, 0.9056], ["Si", "2a", 0, 0.5993, 0.4641], ["Si", "2a", 0, 0.9469, 0.6893], ["Si", "4b", 0.2473, 0.6659, 0.1834], ["N", "2a", 0, 0.4145, 0.5932], ["N", "2a", 0, 0.5673, 0.0951], ["N", "2a", 0, 0.8126, 0.8467], ["N", "2a", 0, 0.8287, 0.5269], ["N", "4b", 0.2515, 0.0865, 0.6946], ["N", "4b", 0.2486, 0.5542, 0.355]], "relaxed_in": "revPBE+D3", "starting_structure": "a calculated one from the Materials Project", "before_relaxation": {"space_group": "Pmn2_1", "cell": {"a": 5.708, "b": 6.839, "c": 9.331}, "sites": [["Sr", "2a", 0, 0.1175, 0], ["Sr", "2a", 0, 0.1288, 0.3683], ["Si", "2a", 0, 0.5801, 0.907], ["Si", "2a", 0, 0.5981, 0.4662], ["Si", "2a", 0, 0.9453, 0.6907], ["Si", "4b", 0.2483, 0.6672, 0.1852], ["N", "2a", 0, 0.4141, 0.5949], ["N", "2a", 0, 0.5747, 0.0964], ["N", "2a", 0, 0.8091, 0.8459], ["N", "2a", 0, 0.8251, 0.5301], ["N", "4b", 0.247, 0.0873, 0.6963], ["N", "4b", 0.2494, 0.5559, 0.3571]]}}, "values": {"volume_Å3_per_atom": 12.05, "density_g_per_cm3": 3.93, "formation_energy_eV_per_atom": -1.272, "band_gap_eV": 3.43, "least_direct_gap_eV": 3.43, "magnetic_order": "none"}, "notes_on_the_results": {"notes": ["Relaxed Sr₂Si₅N₈: space group Pmn2_1, 30 atoms in the primitive cell, 12.05 Å³ per atom, 3.93 g/cm³", "Neighbours: Sr1 has 10 N at 2.53 to 3.20 Å and 1 Si at 3.13 Å. Sr2 has 8 N at 2.55 to 3.20 Å [2 more N at 3.40 Å]. Si1, Si2, Si3 and Si4 have 4 N at 1.67 to 1.77 Å [SiN₄ tetrahedron, angles 104 to 120°]. N1 and N2 have 3 Si at 1.74 to 1.77 Å and 1 Sr at 2.86 to 3.17 Å. N3 and N4 have 2 Si at 1.67 to 1.73 Å (139 to 141° apart) and 3 Sr (1 at 2.53 to 2.55 and 2 at 2.88 Å). N5 has 2 Si at 1.69 and 1.72 Å (124° apart) and 3 Sr (1 at 2.60, 1 at 2.69 and 1 at 3.20 Å). N6 has 3 Si (1 at 1.76 and 2 at 1.77 Å) and 2 Sr at 2.97 and 3.20 Å. The shortest Si–Si distance is 2.82 Å and Sr–Sr 3.41 Å.", "Formation energy: −1.272 eV per atom, from fcc Sr (space group Fm-3m), Si (space group Fd-3m) and N₂ molecules.", "Magnetism: no moments survive from a start with parallel spins.", "Band gap (revPBE+D3): 3.43 eV, direct, at a point near k = (0, 0.16, 0). The conduction bands are as low at the zone-boundary point k = (0, 0.5, 0), to within 0.01 eV. Here k is in the reciprocal axes of the conventional cell."]}, "run_times": {"this_calculation": ["revPBE+D3 single point, 2 runs (30 atoms): 39 s (120 k-points) and 51 s (36 k-points, spin-polarised) on 4 vCPUs (AMD EPYC).", "revPBE+D3 relaxation (30 atoms, 36 k-points, 6 steps): 10 s on 16 vCPUs (AMD EPYC).", "revPBE+D3 single point with band energies (30 atoms, 36 k-points, bands at 56 k-points): 13 s on 16 vCPUs (AMD EPYC).", "revPBE+D3 single point with band energies (30 atoms, 36 k-points, bands at 14 k-points): 34 s on 4 vCPUs (AMD EPYC).", "s-dftd3, D3 dispersion energies at several volumes (30 atoms): 1 s on 4 vCPUs (AMD EPYC).", "Together these used 14 vCPU-minutes."]}}